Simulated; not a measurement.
{"formula": "Na2IrO3", "space_group": "C2/m", "property": "the optical frequencies, with the atoms that move in each", "method": {"name": "lattice dynamics at Γ, starting from the crystal as relaxed in revPBE", "program": "our DFT code", "run_in": "revPBE", "as_run": ["Our DFT code calculated the vibrations at Γ by perturbation theory in revPBE, for the relaxed crystal, in its magnetic order."], "in_general": "The harmonic frequencies at the zone centre of the primitive cell are calculated in the ground state's own method and magnetic order, for a metal or an insulator. They leave out the longitudinal shift, anharmonicity and the rest of the zone, so they can't show that a crystal is stable. Against 15 or more crystals' measurements, r²SCAN's and HSE06's highest frequency was typically 2 or 3% off, more if soft. Our DFT code gives the force constants, or VASP the forces on displaced atoms, from which our own scripts take them. The scripts impose the crystal's symmetry and the acoustic sum rule, and find the modes.", "caveats": ["The ground state's runs didn't search the filling of the open d or f shell, so a state of lower energy, perhaps with a gap, may have been missed."]}, "notes": ["Our DFT code calculated the vibrations at Γ by perturbation theory in revPBE, for the relaxed crystal, in its magnetic order."], "values": {"lowest_optical_vibration_at_Γ_in_cm⁻¹": 99, "highest_vibration_at_Γ_without_the_longitudinal_shift_in_cm⁻¹": 532}, "structure": {"cell": {"a": 5.578, "b": 9.649, "c": 5.72, "beta": 109.47}, "sites": [["Na", "2a", 0, 0, 0], ["Na", "2d", 0, 0.5, 0.5], ["Na", "4g", 0, 0.3384, 0], ["Ir", "4h", 0, 0.1669, 0.5], ["O", "4i", 0.1984, 0, 0.7037], ["O", "8j", 0.2455, 0.1862, 0.2993]], "relaxed_in": "revPBE", "starting_structure": "a calculated one from the Materials Project"}, "notes_on_the_results": {"notes": ["Optical vibrations at Γ in cm⁻¹, each with the element that has the largest share of its kinetic energy: 99 (88% Na), 127 (88% Na), 133 (78% Na), 146 (50% Ir), 160 (54% Na), 183 (49% Ir), 186 (90% Na), 189 (87% Na), 192 (82% Ir), 218 (74% Na), 219 (50% Ir), 226 (79% Na), 240 (96% Na), 243 (88% Na), 248 (88% Na), 334 (97% O), 336 (70% O), 337 (87% O), 366 (90% O), 370 (89% O), 378 (98% O), 385 (85% O), 388 (76% O), 409 (95% O), 416 (98% O), 422 (99% O), 434 (99% O), 439 (98% O), 441 (100% O), 458 (80% O), 469 (93% O), 473 (92% O), 532 (100% O).", "Each element's frequency in cm⁻¹, if one of its atoms moved in every primitive cell, all in step, with the other atoms held, as a root mean square over sites and directions: Na 209, Ir 194 and O 400. The root mean square of all the frequencies at Γ, with the three acoustic ones as zero, is 318 cm⁻¹."]}, "run_times": {"this_calculation": ["Our DFT code, revPBE DFPT Γ-point phonons with their ground state (24 atoms, 300 k-points, spin-polarised): 2.0 h on 16 vCPUs (AMD EPYC)."]}}